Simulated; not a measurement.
{"formula": "La4Bi2N", "space_group": "I4/mmm", "property": "magnetic ground state among collinear orders", "method": {"name": "r²SCAN+rVV10", "program": "dft", "known_error": "On metals with no moment on V to Ni or in an f shell in our tests, it told rightly whether a magnet has a net moment or is an antiferromagnet in 4 of 7, gave moments to 7 of 18 that have no magnetic order, and made weak magnets' moments several times too large. Its competing phases and elements may have used any of our builds. Put on one zero, their energies agreed within 0.13 meV per atom in nine of ten, but about one magnetic run in fifty ended in another state."}, "notes": ["The moments are spins alone, and a site's is that within a sphere whose radius is about 0.4 of its atom's shortest bond.", "A label such as La1 counts that element's sites, in the structure's order.", "The values with spin–orbit coupling rest on a further run, with no atom moved and the spins started along c. All the others leave it out."], "caution": "Some of these results are doubtful; see the notes after them.", "values": {"magnetic_order": "ferromagnetic", "kind_of_order_is_decided_in_this_method": false, "net_moment_μB_per_formula_unit": 2.01, "magnetisation_T": 0.11, "site_moments_μB": {"La1": 0.11, "La2": 0.18}, "spin_polarisation_at_fermi_level_percent": -17, "with_spin_orbit": {"sizes_of_spin_moments_μB": {"La": 0.12}, "net_spin_moment_μB_per_formula_unit": 1.76}, "without_it_on_the_same_k_points": {"sizes_of_spin_moments_μB": {"La": 0.12}, "net_spin_moment_μB_per_formula_unit": 1.73}, "list_of_orders": [{"order": "parallel spins", "energy_meV_per_magnetic_atom": 0}, {"order": "no moments", "energy_meV_per_magnetic_atom": 17.7}]}, "structure": {"cell": {"a": 4.947, "c": 17.246}, "sites": [["La", "4c", 0, 0.5, 0], ["La", "4e", 0, 0, 0.1637], ["Bi", "4e", 0, 0, 0.3572], ["N", "2a", 0, 0, 0]], "relaxed_in": "r²SCAN+rVV10", "starting_structure": "a calculated one from the Alexandria database"}, "ground_state": {"method": "r²SCAN+rVV10", "program": "dft", "energy_above_hull_meV_per_atom": 71}, "notes_on_the_results": {"notes": ["A rougher run with slight opposed spins ended close enough in energy to parallel spins that those may not be the lowest, so the kind of order isn't decided.", "By their coarse meshes of k-points, the list's energies can be several meV off.", "The polarisation is averaged over about 0.1 eV, and is negative since it favours the minority spin.", "The pairs that N bridges at over 140° are La–N–La at 4.95 Å (180°) and 5.64 Å (180°). DFT often gives a metal weak moments that the real one lacks, so this one's may not be real.", "This is the lowest state found from nine collinear starts. The list's distances and energies, per La, are from rougher runs with fewer k-points, on the structure relaxed from parallel spins. With the two compared states relaxed and with the full k-points, the best other state lies 20 meV per La higher. Most of the moment lies outside the spheres of the atoms that count as magnetic, so these energies aren't couplings between those atoms' spins. One rougher run, whose opposed spins are slight within the atomic spheres, ended 7.3 meV per La above parallel spins, and isn't counted among the other states. So parallel spins may lead by less or not at all."]}}